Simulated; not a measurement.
{"formula": "Ca3SnS4", "space_group": "P4/mmm", "property": "infrared spectrum", "method": {"name": "r²SCAN, from the harmonic vibrations at Γ and the Born charges", "program": "dft", "known_error": "In our tests of r²SCAN on 200 measured infrared and Raman lines of 41 crystals, half of the frequencies were within 1.6% and nine in ten within 7%, soft ones worst, but no intensity was compared with a measurement."}, "notes": ["By symmetry, the optical modes are 2A1g + 2Eg, seen in Raman spectra alone; and 5A2u + 5Eu, seen in infrared spectra alone.", "Only a few kinds of bond are examined in naming a mode's motion, so it may also stretch others.", "The lines are at their harmonic, transverse frequencies, and a negative one is imaginary. Stability away from Γ wasn't calculated. Intensities are areas, averaged over directions and for a mole of the formula as it's written. A relative one has the largest as 100, and is null where symmetry forbids the line. Brackets give the direction of the field that is absorbed. Only the main shares of the kinetic energy are given.", "The values leave out spin–orbit coupling."], "caution": "Some of these results are doubtful; see the notes after them.", "structure": {"cell": {"a": 4.05, "c": 11.494}, "sites": [["Ca", "1a", 0, 0, 0], ["Ca", "2h", 0.5, 0.5, 0.2491], ["Sn", "1b", 0, 0, 0.5], ["S", "1c", 0.5, 0.5, 0], ["S", "1d", 0.5, 0.5, 0.5], ["S", "2g", 0, 0, 0.2468]], "relaxed_in": "r²SCAN", "starting_structure": "a calculated one from the Alexandria database"}, "values": {"infrared_active_lines": 10, "strongest_line_cm-1": null, "as_calculated_for_the_unstable_structure": {"strongest_line_cm-1": null, "its_intensity_km_per_mol": null, "total_intensity_km_per_mol": 5591, "highest_polar_longitudinal_frequency_cm-1": 329, "lines": [{"frequency_cm-1": -43, "symmetry": "Eu (⊥ c)", "relative_intensity": 100, "raman_active": false, "kinetic_energy": "S 79%, Sn 20%"}, {"frequency_cm-1": 63, "symmetry": "Eu (⊥ c)", "relative_intensity": 0, "raman_active": false, "kinetic_energy": "Sn 46%, S 29%, Ca 25%"}, {"frequency_cm-1": 83, "symmetry": "Eg", "relative_intensity": null, "raman_active": true, "kinetic_energy": "Ca 57%, S 43%"}, {"frequency_cm-1": 91, "symmetry": "A2u (∥ c)", "relative_intensity": 11, "raman_active": false, "kinetic_energy": "Sn 58%, S 32%"}, {"frequency_cm-1": 112, "symmetry": "Eu (⊥ c)", "relative_intensity": 0, "raman_active": false, "kinetic_energy": "Ca 61%, S 38%"}, {"frequency_cm-1": 168, "symmetry": "A2u (∥ c)", "relative_intensity": 3, "raman_active": false, "kinetic_energy": "Ca 52%, S 44%"}, {"frequency_cm-1": 177, "symmetry": "A1g", "relative_intensity": null, "raman_active": true, "kinetic_energy": "Ca 72%, S 28%"}, {"frequency_cm-1": 207, "symmetry": "A2u (∥ c)", "relative_intensity": 38, "raman_active": false, "kinetic_energy": "Ca 50%, S 50%", "motion": "stretches Ca–S"}, {"frequency_cm-1": 220, "symmetry": "Eu (⊥ c)", "relative_intensity": 75, "raman_active": false, "kinetic_energy": "S 56%, Ca 44%", "motion": "stretches Ca–S"}, {"frequency_cm-1": 222, "symmetry": "Eg", "relative_intensity": null, "raman_active": true, "kinetic_energy": "S 57%, Ca 43%", "motion": "stretches Ca–S"}, {"frequency_cm-1": 227, "symmetry": "Eu (⊥ c)", "relative_intensity": 0, "raman_active": false, "kinetic_energy": "S 63%, Ca 37%", "motion": "stretches Ca–S"}, {"frequency_cm-1": 228, "symmetry": "A2u (∥ c)", "relative_intensity": 6, "raman_active": false, "kinetic_energy": "S 64%, Ca 35%", "motion": "stretches Ca–S"}, {"frequency_cm-1": 265, "symmetry": "A2u (∥ c)", "relative_intensity": 3, "raman_active": false, "kinetic_energy": "S 76%, Ca 19%"}, {"frequency_cm-1": 273, "symmetry": "A1g", "relative_intensity": null, "raman_active": true, "kinetic_energy": "S 72%, Ca 28%"}]}}, "ground_state": {"method": "r²SCAN", "program": "dft", "energy_above_hull_meV_per_atom": 34, "magnetic_order": "none"}, "notes_on_the_results": {"notes": ["The mode at 43i cm⁻¹ would give the strongest line if its frequency were real. No line or strength counts as a value, since the structure is unstable.", "The Born charges, as means over directions and each element's atoms, are 2.33 for Ca, 4.78 for Sn and −2.94 for S. A line's dipole needn't follow from the mean Born charges, since their principal values run from 3.41 to 5.46 for Sn and from −5.75 to −1.61 for S.", "An imaginary frequency means that in r²SCAN the crystal would distort along that vibration. Moving the atoms along the vibration at 43i cm⁻¹ would lower the space group to Amm2 or Pmm2, or further, depending on how its components are combined.", "The remaining notes are on the crystal's structure and ground state.", "At its size, the gap in r²SCAN is typically 20 to 40% too narrow, by our tests, and can be under half the real one."]}, "run_times": {"this_property": ["r²SCAN DFPT Γ-point phonons, permittivity and Born charges with their ground state (8 atoms, 196 k-points, 507-point k-mesh for the density and further k-points of its own for the field's response): 2.1 min on 16 vCPUs (Intel Xeon)."]}}